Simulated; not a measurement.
{"formula": "Hf4Ni3P8", "space_group": "P-4m2", "property": "Bader charges", "method": {"name": "r²SCAN, with Bader's analysis of the density", "program": "our DFT code", "known_error": "In our tests on over 100 crystals, our DFT code's and VASP's mean charges of an element differed by 0.01 e in the median, and by about 0.3 e at most, in perchlorates, where our DFT code's match a calculation with all the electrons."}, "notes": ["Sites are numbered by element in the order of the structure's list, and are given only where an element's atoms differ by 0.05 e or more.", "A Bader charge is not an oxidation state: in a salt it's usually smaller, and in an alloy it also counts how the atoms share the space.", "Our own script averages the atoms' charges, and gives any maximum of the density on a bond between two like atoms of a non-metal or metalloid to those atoms.", "Electrons between the atoms, as in an electride, count as an atom's unless the density has a maximum there.", "The values leave out spin–orbit coupling."], "values": {"mean_charges_e": {"Hf": 1.82, "Ni": -0.06, "P": -0.89}, "charges_of_unlike_sites_e": {"Ni1": 0.0, "Ni2": 0.0, "Ni3": -0.17, "P1": -0.69, "P2": -0.69, "P3": -1.07, "P4": -1.11}, "mean_basin_volumes_Å3": {"Hf": 12.4, "Ni": 10.8, "P": 17.4}}, "structure": {"cell": {"a": 3.572, "c": 17.369}, "sites": [["Hf", "2g", 0, 0.5, 0.1373], ["Hf", "2g", 0, 0.5, 0.6278], ["Ni", "1a", 0, 0, 0], ["Ni", "1b", 0.5, 0.5, 0], ["Ni", "1c", 0.5, 0.5, 0.5], ["P", "2e", 0, 0, 0.2545], ["P", "2f", 0.5, 0.5, 0.2544], ["P", "2g", 0, 0.5, 0.4282], ["P", "2g", 0, 0.5, 0.9198]], "relaxed_in": "r²SCAN", "starting_structure": "a calculated one, made by putting other elements into a structure from the Materials Project or the Crystallography Open Database and relaxing it with the learned potential PET-OMat"}, "ground_state": {"method": "r²SCAN", "program": "our DFT code", "energy_above_hull_meV_per_atom": 34, "magnetic_order": "none"}, "run_times": {"this_property": ["Our DFT code, r²SCAN single point with Bader charges (15 atoms, 392 k-points): 97 s on 4 vCPUs (AMD EPYC)."]}}